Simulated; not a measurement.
{"formula": "Ca3Th2HfP6", "space_group": "C2/m", "property": "electric field gradients and quadrupole couplings", "method": {"name": "r²SCAN", "program": "dft", "known_error": "In our tests on 74 crystals, 83 quadrupole couplings of various elements lay typically 10% from the measured ones, and within 25% four times in five, though small ones can be far off."}, "notes": ["The gradients are for atoms at rest. Vzz is the tensor's principal value of largest size. A coupling is the size of eQVzz/h, for the isotope's tabulated quadrupole moment Q (Stone, IAEA, INDC(NDS)-0833, 2021). A site's number counts its element's sites in the structure's order.", "Spin–orbit coupling is left out, which can move the gradients at and beside Th and Hf. In our tests it moved some heavy elements' by next to nothing, and Bi's in Bi₂Se₃ by over half.", "We haven't compared a gradient at Th with measurement, so the known error doesn't cover it."], "caution": "The crystal's structure or ground state is in some doubt; see the notes after the results.", "values": {"sites": {"Ca1": {"Vzz_1e21_V_per_m2": 1.9, "asymmetry": 0.13, "Vzz_axis": "towards a neighbouring P", "isotope": "43Ca", "quadrupole_coupling_size_MHz": 1.87, "highest_NQR_line_MHz": 0.4}, "Ca2": {"Vzz_1e21_V_per_m2": -0.94, "asymmetry": 0.46, "Vzz_axis": "towards a neighbouring P", "isotope": "43Ca", "quadrupole_coupling_size_MHz": 0.927, "highest_NQR_line_MHz": 0.194}, "Th": {"Vzz_1e21_V_per_m2": 6.63, "asymmetry": 0.09, "isotope": "229Th", "quadrupole_coupling_size_MHz": 499, "highest_NQR_line_MHz": 149}, "Hf": {"Vzz_1e21_V_per_m2": -0.93, "asymmetry": 0.54, "isotope": "177Hf", "quadrupole_coupling_size_MHz": 75.8, "highest_NQR_line_MHz": 15.8}, "P1": {"Vzz_1e21_V_per_m2": 2.06, "asymmetry": 0.2}, "P2": {"Vzz_1e21_V_per_m2": 2.05, "asymmetry": 0.24}}}, "structure": {"cell": {"a": 7.072, "b": 12.252, "c": 7.1, "beta": 109.48}, "sites": [["Ca", "2a", 0, 0, 0], ["Ca", "4g", 0, 0.3317, 0], ["Th", "4h", 0, 0.1663, 0.5], ["Hf", "2d", 0, 0.5, 0.5], ["P", "4i", 0.2626, 0, 0.7316], ["P", "8j", 0.2353, 0.3422, 0.7327]], "relaxed_in": "r²SCAN", "starting_structure": "a calculated one from the Alexandria database"}, "ground_state": {"method": "r²SCAN", "program": "dft", "energy_above_hull_meV_per_atom": 31, "magnetic_order": "none"}, "notes_on_the_results": {"notes": ["The remaining notes are on the crystal's structure and ground state.", "In r²SCAN, a gap as narrow as this crystal's is often half the real one, or less."]}, "run_times": {"this_property": ["r²SCAN single point with electric field gradients (12 atoms, 135 k-points): 36 s on 4 vCPUs (Intel Xeon)."]}}